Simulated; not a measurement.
{"formula": "YMg2Au4In", "space_group": "R-3m", "property": "relaxed structure and formation energy", "method": {"name": "r²SCAN", "program": "dft", "known_error": "On alloys and other crystals with few anions or none in our tests, it missed measured formation enthalpies by 0.05 eV per atom and volumes by 1.5% on average. Its competing phases and elements may have used any of our builds. Put on one zero, their energies agreed within 0.13 meV per atom in nine of ten, but about one magnetic run in fifty ended in another state."}, "notes": ["A learned potential took the relaxation's first steps, and DFT finished it. No distortion of lower symmetry was looked for, except any that an order of spins or orbitals brings, so the crystal may be unstable against one.", "The values with spin–orbit coupling rest on a further run, with no atom moved. All the others leave it out.", "The hull is built from a list of measured and predicted phases of these elements, in the same method. Most of those were relaxed by a learned potential and then loosely by DFT, which in a few left the potential's cell as it was.", "In our tests the cohesive energies of 22 transition metals missed by 0.4 eV per atom on average, and a compound carries its elements' errors in proportion.", "The states at the Fermi level are averaged over about 0.1 eV.", "A label such as Au1 counts that element's sites, in the structure's order.", "The formation energy is relative to hcp Y (ferromagnetic in r²SCAN, unlike the real metal; the moments lower that metal by about 40 meV per Y atom), hcp Mg, fcc Au and tetragonal In.", "Our list of phases has no other structure of this formula, so none was compared."], "values": {"formation_energy_eV_per_atom": -0.608, "energy_above_hull_meV_per_atom": 85, "cohesive_energy_eV_per_atom": 3.56, "band_gap_eV": 0.0, "states_at_fermi_level_per_eV_per_atom": 0.35, "unenhanced_sommerfeld_coefficient_mJ_per_K2_per_mol_of_atoms": 0.82, "density_g_per_cm3": 10.77, "volume_Å3_per_atom": 20.05, "magnetic_order": "none", "formation_energy_with_spin_orbit_eV_per_atom": -0.616, "band_gap_with_spin_orbit_eV": 0.0, "states_at_fermi_level_with_spin_orbit_per_eV_per_atom": 0.36, "dimensions_of_bonding": 3, "is_polar": false, "nearest_neighbours_Å": {"Mg–Au": 2.78, "Au–In": 2.9, "Y–Au": 3.03}, "neighbours": {"Y": "8 Au (6 at 3.03 and 2 at 3.10 Å) and 6 Mg at 3.53 Å", "Mg": "7 Au (3 at 2.78, 3 at 2.81 and 1 at 3.25 Å), 3 In at 3.34 Å and 3 Y at 3.53 Å", "Au1": "4 Mg (3 at 2.78 and 1 at 3.25 Å), 3 In at 2.94 Å, 1 Y at 3.10 Å and 3 Au at 3.15 Å", "Au2": "3 Mg at 2.81 Å, 1 In at 2.90 Å, 3 Y at 3.03 Å and 3 Au at 3.15 Å", "In": "8 Au (2 at 2.90 and 6 at 2.94 Å) and 6 Mg at 3.34 Å"}, "lowest_mixture_of_other_formulas": [{"formula": "MgAu", "space_group": "Pm-3m", "share_of_atoms": 0.5, "formation_energy_eV_per_atom": -0.61, "structure_is_from": "the Materials Project"}, {"formula": "YAu2In", "space_group": "Fm-3m", "share_of_atoms": 0.5, "formation_energy_eV_per_atom": -0.774, "structure_is_from": "the Materials Project"}], "energy_above_that_mixture_meV_per_atom": 85}, "structure": {"cell": {"a": 4.625, "c": 25.974}, "sites": [["Y", "3a", 0, 0, 0], ["Mg", "6c", 0, 0, 0.2442], ["Au", "6c", 0, 0, 0.1192], ["Au", "6c", 0, 0, 0.3885], ["In", "3b", 0, 0, 0.5]], "relaxed_in": "r²SCAN", "before_relaxation": {"source": "a calculated one from the Alexandria database", "space_group": "R-3m", "cell": {"a": 4.708, "c": 25.61}, "sites": [["Y", "3a", 0, 0, 0], ["Mg", "6c", 0, 0, 0.2458], ["Au", "6c", 0, 0, 0.1196], ["Au", "6c", 0, 0, 0.3854], ["In", "3b", 0, 0, 0.5]]}}, "notes_on_the_results": {"notes": ["No lower state came from starting with parallel spins."]}, "run_times": {"relaxation_and_ground_state": ["The learned potential PET-MAD, first guess at the structure, which DFT may not use (8 atoms): 13 s on 4 vCPUs (AMD EPYC).", "r²SCAN single point, 5 runs (8 atoms): from 9 s (50 k-points, spin-polarised) to 33 s (578 k-points) on 4 vCPUs (Intel Xeon), summing to 79 s.", "r²SCAN relaxation (8 atoms, 256 k-points, 6 steps): 24 s on 4 vCPUs (Intel Xeon).", "r²SCAN relaxation (8 atoms, 578 k-points, 5 steps): 6 s on 16 vCPUs (AMD EPYC).", "r²SCAN single point with band energies (8 atoms, 338 k-points, bands at 154 k-points): 7 s on 16 vCPUs (AMD EPYC).", "r²SCAN single point with density of states (8 atoms, 196 k-points, 1,568-point k-mesh for the density of states): 8 s on 16 vCPUs (AMD EPYC).", "r²SCAN+SOC single point with density of states (8 atoms, 196 k-points, 1,568-point k-mesh for the density of states): 20 s on 16 vCPUs (AMD EPYC).", "Together these used 19 vCPU-minutes."]}}